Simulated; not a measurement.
{"formula": "In2GePo", "space_group": "I-42d", "property": "band gap", "method": {"name": "HSE06, without phonons or spin–orbit coupling, but for the values that name the coupling", "program": "dft", "known_error": "In our tests HSE06 closed several narrow gaps, of up to 0.3 eV, and an optical one of 0.75 eV. A zero can also be false where the real crystal has a lower symmetry."}, "notes": ["The calculation keeps the crystal's symmetry, so it could miss a gap that needs orbitals or charges to order, or atoms to pair.", "The remaining notes are on the crystal's structure and ground state.", "Nearly all the compounds of Po from which the hull is built are copies of like elements' compounds, so a missing competing phase is likelier than usual."], "caution": "The crystal's structure or ground state is in some doubt; see the notes after the results.", "structure": {"cell": {"a": 6.456, "c": 12.894}, "sites": [["In", "8d", 0.1973, 0.25, 0.125], ["Ge", "4a", 0, 0, 0], ["Po", "4b", 0, 0, 0.5]], "relaxed_in": "r²SCAN+rVV10", "starting_structure": "a guess, made by putting other elements into another crystal's structure, with its cell estimated from like compounds, by learned potentials and a fit to DFT's volumes"}, "values": {"band_gap_eV": 0.0, "band_gap_with_spin_orbit_eV": 0.0}, "ground_state": {"method": "r²SCAN+rVV10", "program": "dft", "energy_above_hull_meV_per_atom": 23, "band_gap_eV": 0.0, "band_gap_with_spin_orbit_eV": 0.0, "magnetic_order": "none"}, "notes_on_the_results": {"notes": ["The bands touch, cross or nearly do, so any gap is under 0.05 eV.", "The band edges aren't followed once the gap has closed, so how far the bands overlap or have crossed is unknown.", "When HSE06 is made self-consistent with spin–orbit coupling, any gap is still under 0.05 eV.", "The remaining notes are on the crystal's structure and ground state.", "The ground state's bands, in r²SCAN+rVV10, touch or overlap only slightly, and that functional can close a real gap."]}, "run_times": {"this_property": ["HSE06 single point (8 atoms, 75 k-points): 29 s on 16 vCPUs (Intel Xeon).", "HSE06+SOC single point with band energies (8 atoms, 75 k-points, bands at 1 k-point): 5.8 min on 32 vCPUs (Intel Xeon).", "Together these used 3.2 vCPU-hours."]}}